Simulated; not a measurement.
{"formula": "Mg4Ag5Ga2", "space_group": "C2/m", "property": "electric field gradients and quadrupole couplings", "method": {"name": "r²SCAN", "program": "dft", "known_error": "In our tests on 74 crystals, 83 quadrupole couplings of various elements lay typically 10% from the measured ones, and within 25% four times in five, though small ones can be far off."}, "notes": ["The gradients are for atoms at rest. Vzz is the tensor's principal value of largest size. A coupling is the size of eQVzz/h, for the isotope's tabulated quadrupole moment Q (Stone, IAEA, INDC(NDS)-0833, 2021). A site's number counts its element's sites in the structure's order."], "caution": "Some of these results are doubtful; see the notes after them.", "values": {"sites": {"Mg1": {"Vzz_1e21_V_per_m2": 0.56, "asymmetry": 0.28, "isotope": "25Mg", "quadrupole_coupling_size_MHz": 2.7, "highest_NQR_line_MHz": 0.798}, "Mg2": {"Vzz_1e21_V_per_m2": -0.34, "asymmetry": 0.5, "isotope": "25Mg", "quadrupole_coupling_size_MHz": 1.63, "highest_NQR_line_MHz": 0.469}, "Ag1": {"Vzz_1e21_V_per_m2": -3.74, "asymmetry": 0.07}, "Ag2": {"Vzz_1e21_V_per_m2": 2.07, "asymmetry": 0.03}, "Ag3": {"Vzz_1e21_V_per_m2": -2.28, "asymmetry": 0.89}, "Ga": {"Vzz_1e21_V_per_m2": 4.04, "asymmetry": 0.0, "Vzz_axis": "towards a neighbouring Ag", "isotope": "69Ga", "quadrupole_coupling_size_MHz": 16.7, "highest_NQR_line_MHz": 8.34}}}, "structure": {"cell": {"a": 10.101, "b": 4.674, "c": 8.309, "beta": 91.05}, "sites": [["Mg", "4i", 0.1651, 0, 0.2746], ["Mg", "4i", 0.4585, 0, 0.185], ["Ag", "2a", 0, 0, 0], ["Ag", "4i", 0.2774, 0, 0.9118], ["Ag", "4i", 0.3613, 0, 0.5253], ["Ga", "4i", 0.1141, 0, 0.6429]], "relaxed_in": "r²SCAN", "starting_structure": "a calculated one from the Alexandria database"}, "ground_state": {"method": "r²SCAN", "program": "dft", "energy_above_hull_meV_per_atom": 46, "magnetic_order": "none"}, "notes_on_the_results": {"notes": ["By Löwdin's projections, Ga's p orbital along the axis of Vzz holds 0.92 electrons, and the two across it 1.12 each on average. These counts move charge from anions to cations, so they compare only between sites with like neighbours, and to about 0.03 electron. In our tests an imbalance of under 0.2 electron followed the gradient poorly.", "At Mg1, Mg2, Ag1, Ag2 and Ag3, a coarser mesh of k-points may change the gradient by up to a quarter, or by 0.04 × 10²¹ V/m² where it is small.", "Where the asymmetry is near 1, Vzz's sign and axis say little."]}, "run_times": {"this_property": ["r²SCAN single point with electric field gradients, 2 runs (11 atoms): 11 s (450 k-points) and 24 s (980 k-points) on 16 vCPUs (AMD EPYC).", "r²SCAN single point (11 atoms, 432 k-points): 16 s on 16 vCPUs (AMD EPYC).", "Together these used 14 vCPU-minutes."]}}